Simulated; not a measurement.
{"formula": "LaPt", "space_group": "Cmcm", "property": "relaxed structure and ground state", "method": {"name": "PBE", "program": "dft", "in_general": "The crystal is relaxed with density functional theory in a plane-wave PAW code, using PBE, a GGA functional, with spin. DFT starts from a learned potential's guess (PET-MAD or PET-OMat) where that lies near the starting structure, and from the starting structure too where the guess goes far. A few collinear magnetic orders are tried wherever a moment survives, and the relaxation keeps the starting symmetry unless such an order lowers it. All this is at 0 K, for perfectly ordered crystals, without zero-point energy, spin–orbit coupling, a Hubbard U or long-range dispersion forces."}, "structure": {"cell": {"a": 3.997, "b": 11.179, "c": 4.579}, "sites": [["La", "4c", 0, 0.1352, 0.25], ["Pt", "4c", 0, 0.4083, 0.25]], "relaxed_in": "PBE", "starting_structure": "a calculated one from the Materials Project", "before_relaxation": {"space_group": "Cmcm", "cell": {"a": 3.985, "b": 11.166, "c": 4.546}, "sites": [["La", "4c", 0, 0.1356, 0.25], ["Pt", "4c", 0, 0.4088, 0.25]]}}, "values": {"volume_Å3_per_atom": 25.58, "density_g_per_cm3": 10.84, "formation_energy_eV_per_atom": -1.166, "band_gap_eV": 0.0, "magnetic_order": "none"}, "notes_on_the_results": {"notes": ["Relaxed LaPt: space group Cmcm, 4 atoms in the primitive cell, 25.58 Å³ per atom, 10.84 g/cm³", "Neighbours: La has 7 Pt (1 at 3.05, 4 at 3.08 and 2 at 3.23 Å) and 8 La (2 at 3.79, 4 at 3.98 and 2 at 4.00 Å). Pt has 7 La (1 at 3.05, 4 at 3.08 and 2 at 3.23 Å) and 2 Pt at 3.07 Å.", "Formation energy: −1.166 eV per atom, from double hcp La (space group P6_3/mmc) and fcc Pt (space group Fm-3m).", "Magnetism: no moments. No lower state came from starting with parallel or opposed spins.", "Band gap (PBE): none, so it is a metal. The density of states at the Fermi level, averaged over about 0.1 eV, is 0.73 per eV per atom."]}, "run_times": {"this_calculation": ["PBE single point, 11 runs: from 3 s (4 atoms, 384 k-points, light settings) to 12 s (8 atoms, 192 k-points, spin-polarised, light settings) on 4 vCPUs (AMD EPYC), summing to 74 s.", "PBE relaxation (4 atoms, 420 k-points, 5 steps): 8 s on 4 vCPUs (AMD EPYC).", "PBE relaxation (4 atoms, 2,112 k-points, 5 steps): 10 s on 16 vCPUs (AMD EPYC).", "PBE single point with band energies (4 atoms, 480 k-points, bands at 318 k-points): 8 s on 4 vCPUs (AMD EPYC).", "Together these used 8.7 vCPU-minutes."]}}